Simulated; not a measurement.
{"formula": "FeCuGe4", "space_group": "I4/mcm", "property": "magnetic ground state among collinear orders", "method": {"name": "r²SCAN", "program": "dft", "known_error": "On metals of V to Ni other than oxides and halides in our tests, it told rightly whether a magnet has a net moment or is an antiferromagnet in 82 of 96, made strong magnets' net moments 14% too large on average, and gave moments to 13 of 22 that have no magnetic order. Its competing phases and elements may have used any of our builds. Put on one zero, their energies agreed within 0.13 meV per atom in nine of ten, but about one magnetic run in fifty ended in another state."}, "notes": ["The moments are spins alone, and a site's is that within a sphere whose radius is about 0.4 of its atom's shortest bond.", "r²SCAN puts the magnetic metals Cr, Fe and Co too low in energy beside many of their compounds, so one that has been made can seem unstable, most of all where that element is among its competing phases.", "Plain r²SCAN's moments in the antiferromagnetic metals that we tested were about right where the measured ones are large, but 1 to 2 μB too high where those are about 2 μB or less. Plain r²SCAN also gives moments, small or large, to many metals that have no magnetic order."], "caution": "Some of these results are doubtful; see the notes after them.", "structure": {"cell": {"a": 5.931, "c": 10.124}, "sites": [["Fe", "4a", 0, 0, 0.25], ["Cu", "4c", 0, 0, 0], ["Ge", "16l", 0.1543, 0.6543, 0.1385]], "relaxed_in": "r²SCAN", "starting_structure": "a calculated one from the Alexandria database"}, "values": {"magnetic_order": "antiferromagnetic", "kind_of_order_is_decided_in_this_method": true, "net_moment_μB_per_formula_unit": 0.0, "site_moments_μB": {"Fe": [1.32, -1.32]}, "list_of_orders": [{"order": "spins opposed in none of the Fe–Fe pairs at 4.18 Å and all at 5.04 Å (0.6 μB on Fe)", "energy_meV_per_magnetic_atom": -3.7}, {"order": "spins opposed in half of the Fe–Fe pairs at 4.18 Å and none at 5.04 Å (0.7 μB on Fe)", "energy_meV_per_magnetic_atom": -2.3}, {"order": "spins opposed in half of the Fe–Fe pairs at 4.18 Å and half at 5.04 Å (0.7 μB on Fe)", "energy_meV_per_magnetic_atom": -0.8}, {"order": "spins opposed in half of the Fe–Fe pairs at 4.18 Å and all at 5.04 Å (0.3 μB on Fe)", "energy_meV_per_magnetic_atom": -0.2}, {"order": "parallel spins (0.2 μB on Fe)", "energy_meV_per_magnetic_atom": 0}, {"order": "the ground state's order (spins opposed in all of the Fe–Fe pairs at 4.18 Å and none at 5.04 Å)", "energy_meV_per_magnetic_atom": 0.4}]}, "ground_state": {"method": "r²SCAN", "program": "dft", "energy_above_hull_meV_per_atom": 195}, "notes_on_the_results": {"notes": ["By their coarse meshes of k-points, the list's energies can be several meV off.", "Spins are opposed in all of the Fe–Fe pairs at 4.19 Å and in none at 5.06 Å. The spins form alternating (100) layers, 3.0 Å apart.", "This is the lowest state found from 14 collinear starts. The list's distances and energies, per Fe, are from rougher runs with fewer k-points, on the structure relaxed from parallel spins. With the two compared states relaxed and with the full k-points, this state lies 7.5 meV per Fe below parallel spins. The order that is lowest in the list ends 4.7 meV per Fe above this one. The list leaves out the state without moments, which lies at +0.9."]}}